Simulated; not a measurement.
{"formula": "Sr2SiO4", "space_group": "P2_1/c", "property": "point defect", "of": {"defect": "interstitial H"}, "method": {"name": "r²SCAN supercell at one k-point, searched from several starting structures in PBEsol, corrected for its size, and set against HSE06's band edges, with the energies of the states that are stable or nearly so from a larger supercell of 252 atoms", "program": "VASP 6.6.1, with our DFT code for the band edges and the permittivity, and pydefect 0.10.1 for the correction", "known_error": "Hydrogen's levels were 0.07 eV from measured ones on average in eight semiconductors, though in wide gaps it came out deep where a shallow state is also seen; formation energies were 0.5 eV off for Schottky and Frenkel pairs, nearly all in halides, and a like calculation of neutral oxygen vacancies was 0.8 eV off; those tests had no larger supercell."}, "notes": ["Charges from +1 to −1 were calculated, in a supercell of 112 atoms whose images lie 12.1 Å apart. There, at one mean-value k-point, away from Γ, VASP relaxed 36 defect structures with PBEsol, and then, with r²SCAN, the best at each charge that the defect held. A relaxation stops, often at its first step in the second functional, once it is predicted to gain under 4 meV more in the first or 8 meV in the second, and that gain is counted. One that runs out of steps may have up to 50 meV left. The size correction (after Kumagai and Oba) uses a static permittivity of 9.8 to 14.8 by axis.", "Only its likeliest places were calculated, so a lower one may have been missed. Only the nearest neighbours are listed, so longer bonds may be left out. HSE06 often makes so wide a gap too narrow, by a few tenths of an eV or, in the widest, by over 2 eV, so levels may lie further from one edge or both than is given, and one just inside the true gap may be missed. The edges' error also passes into the formation energies of charged states, and of those with a shallow or localised carrier.", "The remaining notes are on the crystal's structure and ground state.", "The gap in r²SCAN is typically 20 to 30% too narrow, by our tests."], "values": {"host_band_gap_eV": 6.34, "stable_charges": [1, -1], "transition_levels": [{"charges": "+1/-1", "above_valence_band_eV": 4.22, "below_conduction_band_eV": 2.12}], "formation_energy_with_fermi_level_at_valence_band_top_eV": {"+1": -2.02, "-1": 6.41}, "formation_energy_with_fermi_level_in_mid_gap_eV": 1.15, "growth_for_these_energies": {"favours_the_defect": "most", "chemical_potentials_from_elements_at_0_K_eV": {"H": -0.71}, "in_equilibrium_with": ["H₂ gas at 1000 K and 1 bar"]}}, "structure": {"cell": {"a": 5.672, "b": 7.089, "c": 11.007, "beta": 117.84}, "sites": [["Sr", "4e", 0.0296, 0.0004, 0.3026], ["Sr", "4e", 0.3135, 0.1579, 0.0767], ["Si", "4e", 0.3394, 0.7212, 0.0812], ["O", "4e", 0.155, 0.6773, 0.6411], ["O", "4e", 0.2428, 0.6817, 0.4291], ["O", "4e", 0.2908, 0.0042, 0.5699], ["O", "4e", 0.3459, 0.2307, 0.8222]], "relaxed_in": "r²SCAN", "starting_structure": "a calculated one from the Materials Project"}, "ground_state": {"method": "r²SCAN", "program": "our DFT code", "energy_above_hull_meV_per_atom": 0, "magnetic_order": "none"}, "notes_on_the_results": {"notes": ["Aligned by the mean electrostatic potential, HSE06's valence-band top lies 0.79 eV below r²SCAN's, and its conduction-band bottom 0.13 eV above r²SCAN's, whose gap is 5.41 eV with the supercell's settings. Unless it is said below, a deep level stays put while those edges move, so its depth changes by that edge's shift.", "With r²SCAN, VASP also relaxed the states that are stable or nearly so in a larger supercell, of 252 atoms whose images lie 15.3 Å apart, and corrected them likewise. That changed their energies by −0.01 eV at +1, 0.00 eV at 0 and +0.01 eV at −1. The results include those changes, while the structures and any other state's energy are the first cell's. Counting from the valence-band top, the first cell alone gave (+1/−1) at 4.20 eV.", "The level (+1/−1) takes more than one electron at once (negative U), and there the charge 0 lies 1.13 eV higher.", "At a charge of +1, it has 2 O at 1.14 to 1.30 Å. At a charge of −1, it has 1 Si at 1.64 Å and 2 Sr at 2.14 to 2.35 Å.", "With the Fermi level at the valence-band top, the formation energy is 3.32 eV at a charge of 0. By these runs that charge is never stable.", "H₂ is taken as no richer than at 1000 K and 1 bar, and all else is at 0 K. Steam and hydrogen's other gaseous compounds are counted only as solids at 0 K, so in a crystal that hydrogen reduces easily the true formation energy is higher. With the Fermi level less than 2.02 eV above the valence-band top its energy is below zero, so it would form until it had pushed the Fermi level back."]}, "run_times": {"this_property": ["Our DFT code, r²SCAN single point (28 atoms, 24 k-points): 17 s on 4 vCPUs (AMD EPYC).", "Our DFT code, HSE06 single point with band energies (28 atoms, 18 k-points, bands at 6 k-points): 2.5 min on 16 vCPUs (AMD EPYC).", "Our DFT code, r²SCAN single point with band energies (28 atoms, 48 k-points, bands at 4 k-points): 12 s on 16 vCPUs (AMD EPYC).", "Our DFT code, r²SCAN DFPT Γ-point phonons, permittivity and Born charges with their ground state (28 atoms, 24 k-points, further k-points of its own for the field's response): 69 s on 16 vCPUs (AMD EPYC).", "pydefect, finite-size charge corrections, 36 runs: 2 to 3 s each on 4 vCPUs, summing to 74 s.", "Its runs, timed or not, include those on the perfect crystal, and any on an element, but not those behind its hull of competing phases."]}}